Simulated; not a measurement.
{"formula": "LiBC", "space_group": "P6_3/mmc", "property": "refractive index and optical absorption", "method": {"name": "r²SCAN by independent particles, moved to HSE06's gap, without excitons, local fields, phonons or spin–orbit coupling", "program": "dft", "known_error": "In our tests on 54 crystals with direct gaps over 1.2 eV, it missed the refractive index measured below the gap by 3% on average, while Abbe numbers were about a quarter too high, and absorption near the edge was often only half the measured."}, "notes": ["The onsets share the error of HSE06's gap. In our tests on 150 semiconductors to which it gave 1 to 4 eV, HSE06 missed the measured gap by 0.3 eV on average, and was up to about 1 eV too narrow in ionic ones."], "structure": {"cell": {"a": 2.74, "c": 7.003}, "sites": [["Li", "2a", 0, 0, 0], ["B", "2c", "1/3", "2/3", 0.25], ["C", "2d", "1/3", "2/3", 0.75]], "relaxed_in": "r²SCAN", "starting_structure": "a calculated one from the Materials Project"}, "values": {"refractive_index_at_long_wavelengths": 3.05, "electronic_permittivity": 9.31, "refractive_index_at_589_nm": 4.98, "refractive_index_at_589_nm_by_polarisation": {"across c": 5.47, "along c": 3.94}, "birefringence_at_long_wavelengths": 0.457, "birefringence_at_589_nm": 1.531, "abbe_number": null, "onset_of_direct_absorption_at_1_per_μm_eV": 1.94, "onset_above_band_gap_eV": 0.33, "onset_of_direct_absorption_at_10_per_μm_eV": 1.96, "direct_absorption_at_589_nm_per_μm": 46, "efficiency_of_an_ideal_solar_cell_0.5_μm_thick_by_direct_absorption_percent": 19.1}, "ground_state": {"method": "r²SCAN", "program": "dft", "energy_above_hull_meV_per_atom": 0, "magnetic_order": "none"}, "notes_on_the_results": {"notes": ["Every transition is moved up by 0.34 eV, which makes the least direct gap 1.94 eV, as in HSE06. The band gap in HSE06 is 1.62 eV, and without phonons nothing is absorbed between the two.", "The transition across r²SCAN's least direct gap, at H, is allowed: its Kane energy 2|p|²/m is 7.72 eV, as a mean over polarisations (7.9 across c and 7.4 along c). Several states lie at each end, and the Kane energy is summed over those at one end.", "Up to 9 eV, the mean ε₂, smoothed, has peaks of 20 at 2.2 eV, 8.0 at 4.1 eV and 3.9 at 7.2 eV.", "Light of 589 nm lies above the direct gap, so the index there is the real part of a complex one, which we haven't tested and which can change fast with the wavelength. The mean index doesn't rise from 656 nm to 486, where it is 4.57 and 2.30, so it has no Abbe number.", "Sunlight (AM1.5G) offers 24.8 mA/cm² above the band gap of 1.62 eV, of which a film 500 nm thick on a mirror, with no reflection at its front, absorbs 15.9 by direct transitions. With only the radiative loss of a perfect absorber with that gap, a film's efficiency would be 19.1%. With so indirect a gap a real film also absorbs with a phonon's help, as silicon does, and could be far more efficient.", "The remaining notes are on the crystal's structure and ground state.", "At its size, the gap in r²SCAN is typically 20 to 40% too narrow, by our tests, and can be under half the real one."]}, "run_times": {"this_property": ["HSE06 single point with band energies, 2 runs (6 atoms, 400 k-points): 7 s (bands at 2 k-points) and 9 s (bands at 1 k-point) on 16 vCPUs.", "r²SCAN single point with independent-particle optics, 2 runs (6 atoms, 400 k-points): 2 s (1 k-point for the optics, 9 empty bands) and 13 s (14 empty bands) on 4 vCPUs (AMD EPYC).", "Together these used 5.3 vCPU-minutes."]}}